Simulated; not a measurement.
{"formula": "CsCr2TiO8", "space_group": "C2/m", "property": "orbital make-up of the electronic states", "method": {"name": "r²SCAN+U (U = 1 eV on Cr and 1.4 eV on Ti), with Löwdin's projections of the states", "program": "our DFT code", "known_error": "In our tests on eleven compounds of Cr to Ni, VASP's U, which acts on other orbitals than our DFT code's, gave the d states 1 to 9 points more of the valence edge, in one made the lowest empty state another band's, and moved the d states' centre up by up to 0.4 eV and the anion's p down by up to 0.6 in the five where those were compared, while another choice of orbitals often changes a share by 10 to 60% of itself."}, "notes": ["Our DFT code projects the states on free atoms' orbitals, made orthogonal by Löwdin's method, and our own script averages over energy, so counts and shares are approximate.", "A shell's centre is the mean energy of the middle 80% of its filled states, over all its element's atoms, and its marks are the means around their 10% and 90% points. Its count includes its share of the bonds, so a formally empty shell has one too.", "What a shell has below the lowest energy that is counted, as in the 2s bands of N, O and F, is left out, so its count can be short.", "Energies are from the Fermi level, and states are counted down to −12 eV, or −17 for Cs 5p. A shell may have gaps between its marks, so its centre is a mean and needn't be a level. Weight in a distant band can pull a mark far out, and the centre too.", "The U lowers the filled states of the shell that it acts on and raises the empty ones, so these figures depend on its size.", "Densities of states are of both spins, and are converged to about 5%, except beside narrow peaks and in dips. Those at the Fermi level are averaged over about 0.1 eV, so beside a steep edge they take in its tail.", "The empty d shell of Cs isn't projected on, though those of Ca, Sr and Ba are. So the other atoms' figures take in part of that weight, and can read up to about a fifth higher than they would beside one of those three.", "The rest of the states lies in shells that aren't named, such as most elements' outer s, or in no orbital, as between the atoms. Most metals' empty p shells aren't projected on, so their neighbours' counts and shares take in part of that weight.", "These states are calculated without spin–orbit coupling, which would split Cs 5p.", "The remaining notes are on the crystal's structure and ground state.", "r²SCAN+U can choose the wrong magnetic order, or give one to a crystal that really has none."], "caution": "The crystal's structure or ground state is in some doubt; see the notes after the results.", "structure": {"cell": {"a": 9.035, "b": 5.504, "c": 8.447, "beta": 94.37}, "sites": [["Cs", "2a", 0, 0, 0], ["Cr", "4i", 0.3635, 0, 0.6945], ["Ti", "2c", 0, 0, 0.5], ["O", "4i", 0.2082, 0, 0.5748], ["O", "4i", 0.3262, 0, 0.8769], ["O", "8j", 0.0387, 0.2488, 0.3423]], "relaxed_in": "r²SCAN+U (U = 1 eV on Cr and 1.4 eV on Ti)", "starting_structure": "a calculated one from the Alexandria database"}, "values": {"filled_shells": {"Cs 5p": {"electrons_per_atom": 6.0, "centre_eV": -7.86, "lower_mark_eV": -8.0, "upper_mark_eV": -6.7}, "Cr 3d": {"electrons_per_atom": 3.9, "centre_eV": -5.73, "lower_mark_eV": -6.8, "upper_mark_eV": -3.3}, "Ti 3d": {"electrons_per_atom": 1.9, "centre_eV": -5.16, "lower_mark_eV": -6.8, "upper_mark_eV": -1.2}, "O 2p": {"electrons_per_atom": 4.7, "centre_eV": -4.49, "lower_mark_eV": -6.5, "upper_mark_eV": -2.7}}, "states_at_the_fermi_level_per_eV_per_atom": 0.15, "mean_states_per_eV_per_atom_in_ranges_from_the_fermi_level": {"−1.5 to 0 eV": 0.056, "−0.3 to 0 eV": 0.2, "0 to 0.3 eV": 0.22, "0 to 1.5 eV": 0.43}, "shares_at_the_fermi_level_percent": {"Cr 3d": 47, "O 2p": 32, "Ti 3d": 18, "the rest": 4}, "states_at_the_fermi_level_per_eV_per_atom_of_its_element": {"Cr 3d": 0.43, "Ti 3d": 0.33, "O 2p": 0.074}}, "ground_state": {"method": "r²SCAN+U", "program": "our DFT code", "energy_above_hull_meV_per_atom": 55, "magnetic_order": "ferromagnetic", "kind_of_order_is_decided_in_this_method": false}, "notes_on_the_results": {"notes": ["Within 1.5 eV of the Fermi level the density of states, per eV and atom and averaged over about 0.1 eV, is highest (0.81) at the upper end of that range. Unaveraged, it is under 0.002, as in a gap or a very light band, from about −2.22 to −0.52 eV.", "The remaining notes are on the crystal's structure and ground state.", "The magnetic order is undecided, since the lowest states are too close to rank with confidence.", "The electrons with a U may settle in several states, and this is the lowest that a search found in this cell.", "The ground state's Fermi level lies about 0.5 eV above a gap of about 1.7 eV, with 1 electron between them for every 12 atoms.", "The crystal comes out as a metal with its U, which suits insulators: a U favours moments, and an order of charges or orbitals that would open a gap can be missed."]}, "run_times": {"this_property": ["Our DFT code, r²SCAN+U single point with density of states (12 atoms, 320 k-points, 1,568-point k-mesh for the density of states, spin-polarised): 2.2 min on 16 vCPUs (Intel Xeon)."]}}